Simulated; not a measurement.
{"formula": "C4H4N6O7", "space_group": "P-1", "property": "refractive index and optical absorption", "method": {"name": "r²SCAN+rVV10 by independent particles, moved to HSE06's gap, without excitons, local fields, phonons or spin–orbit coupling", "program": "dft", "known_error": "In our tests on three crystals of molecules or rare-gas atoms the refractive index was 6 to 9% too high, partly because their relaxed cells are denser than the measured ones."}, "notes": ["Local fields, which are strong in a molecule or a molecular ion, would lower the index most along its bonds, and can halve the birefringence, though they hardly changed a carbonate's.", "The onsets rest on HSE06's gap, which is too narrow in such crystals, and leave out excitons, which lower a real edge and so take back much of that error, or reverse it. In our two tests, that gap lay 0.3 and 0.4 eV above the measured edge of absorption.", "Coordinates of k are in the reciprocal axes of the conventional cell.", "The remaining notes are on the crystal's structure and ground state.", "In a crystal of molecules, the gap in r²SCAN+rVV10 was typically 35 to 45% narrower than by G₀W₀ in our tests."], "values": {"refractive_index_at_long_wavelengths": 1.71, "electronic_permittivity": 2.92, "refractive_index_at_589_nm": 1.74, "refractive_index_at_589_nm_by_polarisation": {"at 49° from b": 1.65, "at 8° from c": 1.68, "at 42° from a": 1.88}, "birefringence_at_long_wavelengths": 0.214, "birefringence_at_589_nm": 0.23, "abbe_number": 29, "onset_of_direct_absorption_at_1_per_μm_eV": 4.08, "onset_above_band_gap_eV": 0.05, "onset_of_direct_absorption_at_10_per_μm_eV": 5.36, "direct_absorption_at_589_nm_per_μm": 0, "efficiency_of_an_ideal_solar_cell_0.5_μm_thick_by_direct_absorption_percent": 0.0}, "structure": {"cell": {"a": 7.351, "b": 7.442, "c": 8.913, "alpha": 70.71, "beta": 78.85, "gamma": 80.66}, "sites": [["C", "2i", 0.0373, 0.2818, 0.3084], ["C", "2i", 0.1774, 0.42, 0.2156], ["C", "2i", 0.2301, 0.5151, 0.3265], ["C", "2i", 0.3649, 0.663, 0.2479], ["H", "2i", 0.1163, 0.5239, 0.1143], ["H", "2i", 0.1055, 0.5887, 0.3784], ["H", "2i", 0.2971, 0.3394, 0.1648], ["H", "2i", 0.2902, 0.4086, 0.4268], ["O", "2i", 0.0116, 0.761, 0.5474], ["O", "2i", 0.148, 0.8628, 0.0925], ["O", "2i", 0.3095, 0.3413, 0.7738], ["O", "2i", 0.3367, 0.9566, 0.3031], ["O", "2i", 0.4073, 0.6946, 0.4898], ["O", "2i", 0.4144, 0.5536, 0.8438], ["O", "2i", 0.4364, 0.8454, 0.977], ["N", "2i", 0.0293, 0.7927, 0.7943], ["N", "2i", 0.1454, 0.9095, 0.7245], ["N", "2i", 0.2517, 0.0146, 0.6735], ["N", "2i", 0.3118, 0.8046, 0.0896], ["N", "2i", 0.3704, 0.7854, 0.3571], ["N", "2i", 0.4323, 0.4186, 0.7926]], "relaxed_in": "r²SCAN+rVV10", "starting_structure": "a measured one from the Crystallography Open Database"}, "ground_state": {"method": "r²SCAN+rVV10", "program": "dft", "energy_above_hull_meV_per_atom": 731, "magnetic_order": "none"}, "notes_on_the_results": {"notes": ["Every transition is moved up by 1.28 eV, which makes the least direct gap 4.02 eV, as in HSE06. That is also its band gap.", "The transition across r²SCAN+rVV10's least direct gap, at the zone-boundary point k = (0.5, 0, 0.5), is weak: its Kane energy 2|p|²/m is 0.03 eV, as a mean over polarisations. The first transition at that point whose mean Kane energy is 1 eV or more lies 2.10 eV higher.", "The polarisations' onsets lie close together: their spread, from where one reaches 1 per μm to where all do, is 0.08 eV.", "Up to 11 eV, the mean ε₂, smoothed by 0.1 eV, has 6 peaks, of which the lowest in energy and the most prominent are 0.27 at 4.2 eV, 8.4 at 6.4 eV, 2.2 at 8.7 eV and 2.0 at 10.6 eV."]}, "run_times": {"this_property": ["HSE06 single point with band energies (42 atoms, 3×3×3 k-mesh, bands at 7 k-points): 34 s on 32 vCPUs (Intel Xeon).", "r²SCAN+rVV10 single point with independent-particle optics (42 atoms, 45 k-points, 198 bands, k·p interpolation between the k-points): 48 s on 16 vCPUs (Intel Xeon).", "r²SCAN+rVV10 single point with independent-particle optics (42 atoms, 45 k-points, 1 k-point for the optics, 61 empty bands): 36 s on 16 vCPUs (Intel Xeon).", "Together these used 41 vCPU-minutes."]}}